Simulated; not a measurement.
{"material": "amorphous Zn₆₉Mg₁₇In₁₄ oxide", "family": "amorphous oxide semiconductors", "design": {"base": "Zn", "second": "In", "second_percent": 14, "third": "Mg", "third_percent": 17, "fourth": null, "fourth_percent": 0}, "nominal_atomic_percent": {"In": 6.76, "Mg": 8.21, "O": 51.69, "Zn": 33.33}, "method": "The learned potential PET-MAD-S 1.6 cooled 6 melts of about 99 atoms (starting temperature 2300 to 2700 K) at 51 to 170 K/ps, with its pressure corrected to DFT's, to 45% of their starting temperature, and then to 300 K in a few ps. r²SCAN+rVV10 then relaxed each glass's atoms and volume at 0 K. Springs kept the hot anions from pairing. So fast a quench leaves more disorder than a real glass has, and the composition may really crystallise or unmix. VASP then calculated the cells in r²SCAN+rVV10 at one k-point, without spin. A cell counts as relaxed if no force is over 0.15 eV/Å. A learned potential proposes how the ions follow a strain or a field, and directions in which it slides are pinned. That can leave one cell's modulus a fifth too high. The moduli are Voigt's averages, an upper bound. Neighbours are counted within 1.32 times the cation's usual distance to its three nearest anions, and their means are over the cations. The mean bond length averages each kind of bond's median. The formation energy is from the elements' crystals and molecules, whose runs had their own cutoff and k-meshes, with no correction. The electrons' responses are plain r²SCAN's. ε∞ is from our DFT code, by perturbation theory on a 3×3×3 mesh, with the cells as VASP had relaxed them. The ions' part of κ is VASP's, with Born charges from a finite field at one k-point. The spectrum is VASP's, of independent electrons on a 3×3×3 mesh, with the empty bands raised by HSE06's shift. Tauc's line is fitted where α is 30,000 to 200,000 per cm, and no gap is given where it ends well below the cells' lowest transitions. The index is at 633 nm, from our DFT code's ε∞, with that spectrum's dispersion.", "check_against_measurements": {"summary": "Against measurements on dense films and bulk glasses of oxides and oxynitrides, this method's mean error, and its root-mean-square error in a change, were: density 1% low and 5% (45 cases); Young's modulus 18% low and 21% (29 cases); index 1% high and 3% (34 cases); dielectric constant κ 3% low and 37% (76 cases); Tauc gap 13% low and 23% (31 cases, and 1 with no value). Over amorphous materials of all sorts, they were 1% high and 2% for 50 bond lengths, and 1% high and 13% for 53 coordination numbers. No formation energy or thermal conductivity was compared. Those cases had ε∞ from VASP's finite field at one k-point, so the index and κ with our DFT code's ε∞ haven't been compared with measurements.", "properties": {"density": {"bar": "met", "least_change_taken_as_resolved": "12%"}, "Young's modulus": {"bar": "missed, with an error in a change of 21% (23% among films), against a bar of 11% and 64% for predicting no change", "least_change_taken_as_resolved": "26%"}, "refractive index": {"bar": "missed, with an error in a change of 4.1% among films, against a bar of 3.5% and 19% for predicting no change", "least_change_taken_as_resolved": "7%"}, "dielectric constant κ": {"bar": "missed, with an error in a change of 37% (45% among films), against a bar of 15% and 90% for predicting no change", "least_change_taken_as_resolved": "57%"}, "mean bond length": {"bar": "missed, with an error in a change of 2.7% among films, against a bar of 2% and 22% for predicting no change", "least_change_taken_as_resolved": "4%"}, "mean coordination number": {"bar": "missed, with an error in a change of 13% (15% among films), against a bar of 10% and 69% for predicting no change", "least_change_taken_as_resolved": "17%"}}}, "density_g_per_cm3": {"mean": 5.355, "standard_error": 0.047, "cells": 6}, "youngs_modulus_gpa": {"mean": 97.127, "standard_error": 3.229, "cells": 6}, "refractive_index": {"mean": 2.089, "standard_error": 0.008, "cells": 4}, "static_dielectric_constant": {"mean": 12.595, "standard_error": 0.625, "cells": 4}, "mean_coordination": {"mean": 4.309, "standard_error": 0.035, "cells": 6}, "mean_bond_length_angstrom": {"mean": 2.011, "standard_error": 0.003, "cells": 6}, "formation_energy_ev_per_atom": {"mean": -1.775, "standard_error": 0.007, "cells": 6}, "reuss_lower_bound_on_youngs_modulus_gpa": 92.613, "neighbours": {"In": {"O": {"number": 5.25, "median_distance_angstrom": 2.149}}, "Mg": {"O": {"number": 4.571, "median_distance_angstrom": 2.007}}, "O": {"In": {"number": 0.682, "median_distance_angstrom": 2.149}, "Mg": {"number": 0.727, "median_distance_angstrom": 2.007}, "Zn": {"number": 2.62, "median_distance_angstrom": 1.976}}, "Zn": {"O": {"number": 4.055, "median_distance_angstrom": 1.976}}}, "notes_on_the_results": {"remarks": ["1 of the 6 melts showed Bragg peaks at first, and ended amorphous only when cooled again, faster.", "HSE06's highest filled and lowest empty levels at Γ, which may be a defect's, lie 2.38, 2.49, 2.64, 2.23 eV apart in the cells. It puts the six levels on each side of the gap 1.23 eV further apart, on average, than r²SCAN does.", "No Tauc gap is given, since the fitted line ends below the cells' lowest transitions.", "The cells' own indices are 2.114, 2.078, 2.081, 2.082, and those cells' mean density is 5.324 g/cm³."]}, "run_times": ["r²SCAN response to a field in our DFT code, 4 runs (97 to 102 atoms): 24 to 31 s each on one H100."]}